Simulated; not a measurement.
{"formula": "C8H9NO4S", "space_group": "P-1", "property": "orbital make-up of the electronic states", "method": {"name": "r²SCAN+rVV10, with Löwdin's projections of the states", "program": "our DFT code", "known_error": "In our tests on 61 crystals, our DFT code and VASP agreed within 0.05 eV on a centre and 1 point on a share nine times in ten, but another choice of orbitals often changes a share by 10 to 60% of itself, and typically moves a centre by 0.1 eV, or by 0.3 for an early metal's d and 0.7 for a metal's p."}, "notes": ["Our DFT code projects the states on free atoms' orbitals, made orthogonal by Löwdin's method, and our own script averages over energy, so counts and shares are approximate.", "A shell's centre is the mean energy of the middle 80% of its filled states, over all its element's atoms, and its marks are the means around their 10% and 90% points. Its count includes its share of the bonds, so a formally empty shell has one too.", "Energies are from the valence-band top, and states are counted down to −12 eV. A shell may have gaps between its marks, so its centre is a mean and needn't be a level. Weight in a distant band can pull a mark far out, and the centre too.", "The shares of the highest filled and the lowest empty state are means over any states that are degenerate with them. Those within 0.3 eV can differ, since a flatter band nearby can outweigh that state.", "The rest of the states lies in shells that aren't named, such as most elements' outer s, or in no orbital, as between the atoms.", "The remaining notes are on the crystal's structure and ground state.", "In a crystal of molecules, the gap in r²SCAN+rVV10 was typically 35 to 45% narrower than by G₀W₀ in our tests."], "caution": "Some of these results are doubtful; see the notes after them.", "structure": {"cell": {"a": 5.046, "b": 8.666, "c": 10.516, "alpha": 77.06, "beta": 88.08, "gamma": 91.52}, "sites": [["C", "2i", 0.0277, 0.3957, 0.1805], ["C", "2i", 0.1125, 0.3094, 0.7735], ["C", "2i", 0.1083, 0.68, 0.1424], ["C", "2i", 0.1915, 0.5921, 0.7388], ["C", "2i", 0.1739, 0.5311, 0.1217], ["C", "2i", 0.1816, 0.2129, 0.4878], ["C", "2i", 0.261, 0.4471, 0.7156], ["C", "2i", 0.2719, 0.8197, 0.0776], ["H", "2i", -0.0168, 0.1586, 0.4962], ["H", "2i", 0.0809, 0.2818, 0.1627], ["H", "2i", 0.0421, 0.0737, 0.792], ["H", "2i", 0.1711, 0.34, 0.4803], ["H", "2i", 0.3091, 0.6973, 0.6937], ["H", "2i", 0.2956, 0.1885, 0.4051], ["H", "2i", 0.3428, 0.5245, 0.0576], ["H", "2i", 0.4349, 0.4393, 0.6547], ["H", "2i", 0.4298, 0.1068, 0.0376], ["O", "2i", 0.2361, 0.9551, 0.095], ["O", "2i", 0.3432, 0.9591, 0.6467], ["O", "2i", 0.3906, 0.7894, 0.3812], ["O", "2i", 0.4625, 0.7925, -0.002], ["N", "2i", 0.1804, 0.1617, 0.7533], ["S", "2i", 0.3552, 0.129, 0.6274]], "relaxed_in": "r²SCAN+rVV10", "starting_structure": "a measured one from the Crystallography Open Database"}, "values": {"filled_shells": {"C 2p": {"electrons_per_atom": 2.8, "centre_eV": -5.02, "lower_mark_eV": -9.4, "upper_mark_eV": -1.1}, "H 1s": {"electrons_per_atom": 0.6, "centre_eV": -6.15, "lower_mark_eV": -10.2, "upper_mark_eV": -3.3}, "O 2p": {"electrons_per_atom": 4.7, "centre_eV": -4.08, "lower_mark_eV": -8.1, "upper_mark_eV": -1.9}, "N 2p": {"electrons_per_atom": 3.9, "centre_eV": -5.59, "lower_mark_eV": -10.7, "upper_mark_eV": -0.8}, "S 3p": {"electrons_per_atom": 1.5, "centre_eV": -7.25, "lower_mark_eV": -10.0, "upper_mark_eV": -4.8}}, "shares_within_0.3_eV_of_the_valence_band_top_percent": {"C 2p": 71, "N 2p": 23, "O 2p": 3, "the rest": 2}, "shares_within_0.3_eV_of_the_conduction_band_bottom_percent": {"C 2p": 75, "O 2p": 17, "N 2p": 2, "the rest": 5}, "shares_of_the_highest_filled_state_percent": {"C 2p": 77, "N 2p": 19, "O 2p": 1, "the rest": 2}, "shares_of_the_lowest_empty_state_percent": {"C 2p": 74, "O 2p": 16, "N 2p": 2, "the rest": 6}}, "ground_state": {"method": "r²SCAN+rVV10", "program": "our DFT code", "energy_above_hull_meV_per_atom": 206, "magnetic_order": "none"}, "notes_on_the_results": {"notes": ["What a shell has below the lowest energy that is counted, as in the 2s bands of N, O and F, is left out, so its count can be short. That limit may run through a band here, so the marks and centres of H 1s, N 2p and S 3p may depend on it.", "The remaining notes are on the crystal's structure and ground state.", "Its volume ends 6% smaller and its cell's c ends 6% shorter than in the measured structure from which it began. The calculation leaves out thermal and zero-point expansion."]}, "run_times": {"this_property": ["Our DFT code, r²SCAN+rVV10 single point with density of states (46 atoms, 45 k-points, 462-point k-mesh for the density of states): 87 s on 16 vCPUs (AMD EPYC)."]}}